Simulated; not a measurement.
{"formula": "BaMgCdBr6", "space_group": "P-31c", "property": "band gap", "method": {"name": "HSE06, without phonons or spin–orbit coupling, but for the values that name the coupling", "program": "dft"}, "notes": ["The change that spin–orbit coupling makes to the gap is from HSE06 made self-consistent with it."], "values": {"band_gap_eV": 4.77, "gap_type": "direct", "valence_top_at": "Γ", "conduction_bottom_at": "Γ", "least_direct_gap_eV": 4.77, "band_gap_with_spin_orbit_eV": 4.63, "least_direct_gap_with_spin_orbit_eV": 4.63}, "structure": {"cell": {"a": 7.041, "c": 13.72}, "sites": [["Ba", "2b", 0, 0, 0], ["Mg", "2c", "1/3", "2/3", 0.25], ["Cd", "2d", "2/3", "1/3", 0.25], ["Br", "12i", 0.0101, 0.3754, 0.1362]], "relaxed_in": "r²SCAN+rVV10", "starting_structure": "a calculated one from the Alexandria database"}, "ground_state": {"method": "r²SCAN+rVV10", "program": "dft", "energy_above_hull_meV_per_atom": 60, "band_gap_eV": 4.15, "magnetic_order": "none"}, "notes_on_the_results": {"on_the_method": {"known_error": "In our tests on ten ionic halides to which it gave 4 to 6 eV, HSE06 was 1.1 to 2.6 eV narrower than the measured band gap."}}, "run_times": {"this_property": ["HSE06 single point with band energies (18 atoms, 12 k-points, bands at 3 k-points): 19 s on 16 vCPUs (AMD EPYC).", "r²SCAN+SOC single point with band energies (18 atoms, 12 k-points, with a search for the band edges over many further k-points): 28 s on 16 vCPUs (Intel Xeon).", "HSE06+SOC single point (18 atoms, 12 k-points): 2.5 min on 16 vCPUs (Intel Xeon).", "r²SCAN single point, 2 runs (18 atoms): 20 s (32 k-points) and 23 s (75 k-points) on 4 vCPUs (Intel Xeon).", "r²SCAN single point with band energies (18 atoms, 32 k-points, bands at 28 k-points): 15 s on 16 vCPUs (Intel Xeon).", "r²SCAN single point with band energies (18 atoms, 32 k-points, bands at 3 k-points): 16 s on 4 vCPUs (Intel Xeon).", "Together these used 60 vCPU-minutes."]}}